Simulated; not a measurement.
{"formula": "PbSnH2Cl8", "space_group": "C2/m", "property": "Bader charges", "method": {"name": "r²SCAN+rVV10, with Bader's analysis of the density", "program": "our DFT code", "known_error": "In our tests on over 100 crystals, our DFT code's and VASP's mean charges of an element differed by 0.01 e in the median, and by about 0.3 e at most, in perchlorates, where our DFT code's match a calculation with all the electrons."}, "notes": ["Sites are numbered by element in the order of the structure's list, and are given only where an element's atoms differ by 0.05 e or more.", "A Bader charge is not an oxidation state: in a salt it's usually smaller, and in an alloy it also counts how the atoms share the space.", "Our own script averages the atoms' charges, and gives any maximum of the density on a bond between two like atoms of a non-metal or metalloid to those atoms.", "The values leave out spin–orbit coupling.", "The remaining notes are on the crystal's structure and ground state.", "Without spin–orbit coupling, the gap in r²SCAN+rVV10 of a halide of Tl or Pb is typically about 10% too narrow."], "structure": {"cell": {"a": 10.275, "b": 7.369, "c": 7.973, "beta": 95.19}, "sites": [["Pb", "2a", 0, 0, 0], ["Sn", "2c", 0, 0, 0.5], ["H", "4i", 0.268, 0, 0.7879], ["Cl", "4i", 0.235, 0, 0.5299], ["Cl", "4i", 0.2885, 0, 0.9561], ["Cl", "8j", 0.0008, 0.2405, 0.7174]], "relaxed_in": "r²SCAN+rVV10", "starting_structure": "a calculated one from the Alexandria database"}, "values": {"mean_charges_e": {"Pb": 1.35, "Sn": 2.13, "H": 0.4, "Cl": -0.54}, "charges_of_unlike_sites_e": {"Cl1": -0.55, "Cl2": -0.41, "Cl3": -0.59}, "mean_basin_volumes_Å3": {"Pb": 25.1, "Sn": 12.4, "H": 3.2, "Cl": 31.4}}, "ground_state": {"method": "r²SCAN+rVV10", "program": "our DFT code", "energy_above_hull_meV_per_atom": 18, "magnetic_order": "none"}, "notes_on_the_results": {"notes": ["The remaining notes are on the crystal's structure and ground state.", "The crystal's relaxation began in space group P-1 with 12 atoms in the primitive cell, and ended within 0.03 Å of the higher symmetry of space group C2/m."]}, "run_times": {"this_property": ["Our DFT code, r²SCAN+rVV10 single point with Bader charges (12 atoms, 144 k-points): 17 s on 16 vCPUs (Intel Xeon)."]}}